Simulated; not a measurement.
{"step": "CHCHCHC* → CCHCHC* + H*", "face": "Rh(211)", "about": "Part of a network of reactions for the thermal atomic layer deposition of Rh on itself. The slab was cut from the crystal at rev-vdW-DF2's lattice (a = 3.811 Å), and is 8.4 Å thick, with its lowest 50% of atoms held. It has (111) terraces three atoms wide, between (100) steps. In rev-vdW-DF2's tests of this slab with Cl, CO and an adatom, a finer k-mesh than the energies' moved an energy of adsorption by up to 0.02 eV (1.3%), a wider cell (where the site was the same) by 0.006 eV (0.4%), and more held layers by 0.03 eV (1.7%), where the percentages are of those energies' mean size. The clean slab has no moment in rev-vdW-DF2, but r²SCAN+rVV10 has a magnetic state that is 2 meV an atom lower, which isn't used.", "method": "Plane-wave PAW DFT in our DFT code. rev-vdW-DF2 made the structures and vibrations, from starts that learned potentials proposed, and r²SCAN+rVV10, optB88-vdW and RPBE are single points on those structures. optB88-vdW is close kin to rev-vdW-DF2, so their agreement shows little, and RPBE has no dispersion, so it binds large fragments too weakly. A star marks what is adsorbed. Each fragment is alone in its cell on a clean face, where a film that grows is crowded and rough. Energies are electronic, with no zero-point energy unless they say so. The slab is Rh72, with its lowest 36 atoms held, in a cell of 1.07 nm² by 25 Å, with a dipole correction. Its k-mesh is 2×2 shifted for structures and 3×3 for energies, which are extrapolated from a Gaussian smearing of 0.2 eV. Each energy had a search for lower electronic states. rev-vdW-DF2's also tested for a magnet, and the other methods have spin only where it found one. Wavenumbers are with the slab held still, so by the reduced mass the stretch of a bond to one of its atoms is too low, by up to about half where that atom is much the lighter. Reactants and products are each at their lowest found, and apart, from runs that aren't among those timed here. Atoms count as bonded within 1.22 times the sum of their covalent radii plus 0.1 Å, and hollows of different stacking aren't told apart.", "search": "The learned potential PET-MAD began 18 scans and 40 guesses with the bonds half made, and refined the lowest, which it also tried at 24 other places. Another learned potential climbed from 32 copies of the lowest tops. DFT tried 3 of the lowest paths, and a lower one may exist. Moves between sites and conformers are taken to be faster than the step. One calculator jumped between all these structures, which is the likely cause of any warning on its trajectory's energy.", "known_errors": ["Against 15 barriers of small molecules on Ru, Rh, Ir and NiAl, derived from measurements (three are those of functionals that match molecular beams, one of them RPBE), the mean absolute error was 0.41 eV (46% of the mean size) in rev-vdW-DF2, 0.50 (55%) in r²SCAN+rVV10, 0.35 (39%) in optB88-vdW and 0.16 (18%) in RPBE. On average rev-vdW-DF2 put the 7 from the gas 0.56 eV (77%) too low, the 5 splittings on the surface 0.29 eV (31%) too low and the 3 recombinations 0.28 eV (22%) too high. In rev-vdW-DF2, 29 differences between them of over 0.2 eV (0.87 on average) were 58% off, and 86% had the right sign. So rev-vdW-DF2 missed our pass mark (0.2 eV and 25%, with differences under 50% off and 85% right in sign). RPBE met it. Trends between faces are barely tested. No measured case had a halogen, a precursor or a large ligand, or was on Mo or a silicide.", "A random 162 steps were searched again on PET-MAD alone, about three times as hard and from another seed. In rev-vdW-DF2 its top was over 0.1 eV lower (about 14% of a typical barrier) in 24, and that much higher in 11. Only 10 of the lower ones were converged saddles that lead to the products, and those were at most 0.5 eV lower.", "As a test of the program alone, VASP made r²SCAN+rVV10 single points on the same structures for 1099 steps of smaller fragments without spin. Its barriers differed from our DFT code's by a mean 0.004 eV (0.6% of their mean size), and by at most 0.03."], "outcome": "The top is a saddle that was converged on DFT's forces, with a negative curvature along its mode. DFT relaxations from its two sides gave the structures before and after it. Those could stop at 0.05 eV/Å, so either may be a shelf and no true minimum.", "top_above_the_reactants_eV": {"rev-vdW-DF2": 0.74, "r²SCAN+rVV10": 0.77, "optB88-vdW": 0.82, "RPBE": 0.65, "range": "0.17 eV, 23% of their mean size (0.08 eV without RPBE)"}, "reaction_energy_eV": {"rev-vdW-DF2": -0.11, "r²SCAN+rVV10": -0.21, "optB88-vdW": 0.01, "RPBE": 0.0, "range": "0.22 eV, of values near zero (0.22 eV without RPBE)", "signs": "too near zero to tell"}, "rates": {"about": "By transition-state theory, at kT/h over the highest in free energy of the top and the two sides, with no tunnelling, diffusion or count of equivalent paths. Where two fragments meet, a constant is per site, and is to be multiplied by both coverages. The adsorbate's atoms vibrate harmonically on a rigid slab, with imaginary modes and those under 50 cm⁻¹ raised to that, which understates the entropy of what is loosely bound.", "°C": [200, 300, 400], "forward": {"rev-vdW-DF2_zero_point_change_to_the_top_eV": -0.15, "rev-vdW-DF2_prefactor_over_the_top_at_300_°C_per_s": "1.2e+13", "log10_rate_constant_per_s": {"rev-vdW-DF2": [6.8, 7.9, 8.8], "r²SCAN+rVV10": [6.4, 7.6, 8.5], "optB88-vdW": [5.9, 7.2, 8.1], "RPBE": [7.7, 8.7, 9.4], "range": [1.8, 1.5, 1.3], "range_without_RPBE": [0.9, 0.7, 0.7]}}, "backward": {"rev-vdW-DF2_zero_point_change_to_the_top_eV": -0.02, "rev-vdW-DF2_prefactor_over_the_top_at_300_°C_per_s": "1.2e+13", "log10_rate_constant_per_s": {"rev-vdW-DF2": [4.2, 5.8, 6.9], "r²SCAN+rVV10": [2.7, 4.6, 5.9], "optB88-vdW": [4.6, 6.1, 7.2], "RPBE": [6.3, 7.5, 8.4], "range": [3.6, 2.9, 2.5], "range_without_RPBE": [1.9, 1.5, 1.3]}}}, "in_rev-vdW-DF2": {"apart": {"CHCHCHC*": "C to 3 Rh; C to 1 Rh (×2); C to 2 Rh", "CCHCHC*": "C to 3 Rh (×2); C to 1 Rh (×2)", "H*": "H to 2 Rh"}, "along_the_path": {"before": {"eV_against_the_top_on_the_structures_mesh": -0.3, "parting_C6–H7_Å": 1.14, "bonded": "C to 3 Rh (×2); C to 1 Rh (×2)"}, "top": {"eV_against_the_top_on_the_structures_mesh": 0.0, "parting_C6–H7_Å": 1.59, "bonded": "C to 3 Rh (×2); C to 1 Rh (×2); H to 1 Rh"}, "after": {"eV_against_the_top_on_the_structures_mesh": -0.58, "parting_C6–H7_Å": 3.08, "bonded": "C to 3 Rh (×2); C to 1 Rh (×2); H to 2 Rh"}}, "at_the_top": {"bonds_to_the_slab_Å": {"C1–Rh(s)": [1.96, 1.98, 2.05], "C2–Rh(s)": [2.29], "C4–Rh(s)": [2.29], "C6–Rh(s)": [1.96, 1.99, 2.1], "H7–Rh(s)": [1.64]}, "own_bonds_Å": {"C1–C2": 1.43, "C2–H3": 1.09, "C2–C4": 1.46, "C4–H5": 1.09, "C4–C6": 1.43}, "bader_charge_e": -0.6, "bader_charges_e": {"C1": -0.34, "C2": -0.05, "H3": 0.08, "C4": -0.04, "H5": 0.07, "C6": -0.31, "H7": -0.01}, "work_function_eV": {"clean": 5.15, "with_it": 4.94}, "d_band_centre_of_the_bonded_atoms_when_clean_eV": -1.7, "largest_move_of_a_slab_atom_Å": 0.22, "wavenumbers_cm-1": "791i 209 247 335 353 362 445 483 512 570 739 752 821 979 1101 1156 1246 1332 1807 3056 3069", "structure_Å": "C1 0.00 0.00 0.97; C2 -0.31 -1.28 1.53; H3 -1.22 -1.51 2.08; C4 0.84 -2.19 1.56; H5 0.82 -3.11 2.15; C6 2.03 -1.61 1.03; H7 3.40 -2.07 1.71; Rh(s) -0.82 -0.92 -0.67; Rh(s) 1.76 0.11 0.06; Rh(s) -0.51 1.69 0.12; Rh(s) 1.26 -2.61 -0.65; Rh(s) 3.77 -1.81 0.14"}}, "run_times": ["a search for a fragment's poses with the learned potential PET-MAD (79 atoms): 488 s on 16 vCPUs (AMD EPYC).", "a search for a step's saddles with the learned potential PET-MAD (79 atoms): 1,196 s on 16 vCPUs (Intel Xeon).", "rev-vdW-DF2 search for a saddle and its ends in our DFT code, with the learned potential PET-MAD choosing the steps (79 atoms): 727 s on 16 vCPUs (AMD EPYC).", "rev-vdW-DF2 relaxation of a slab in our DFT code (72 atoms): 34 s on 16 vCPUs (AMD EPYC).", "rev-vdW-DF2 single point on a slab in our DFT code, with a search for lower electronic states, 3 runs (72 to 79 atoms): 25 to 1,172 s each on 16 vCPUs (AMD EPYC, Intel Xeon).", "r²SCAN+rVV10 single point on a slab in our DFT code, with a search for lower electronic states, 2 runs (72 to 79 atoms): 122 to 178 s each on 16 vCPUs (AMD EPYC).", "optB88-vdW single point on a slab in our DFT code, with a search for lower electronic states, 2 runs (72 to 79 atoms): 38 to 101 s each on 16 vCPUs (AMD EPYC, Intel Xeon).", "RPBE single point on a slab in our DFT code, with a search for lower electronic states, 2 runs (72 to 79 atoms): 29 to 41 s each on 16 vCPUs (AMD EPYC).", "searches for saddles and their ends with a learned potential, and not DFT (79 atoms): 14 s on one shared H100.", "rev-vdW-DF2 force constants of an adsorbate by finite differences in our DFT code, 2 runs (79 atoms): 486 to 919 s each on 16 vCPUs (AMD EPYC, Intel Xeon)."]}